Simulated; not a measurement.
{"material": "amorphous ErPrO₃ on AlGaAs₂", "family": "amorphous insulators on silicon, germanium and other cubic channels", "design": {"channel": "AlGaAs2", "host": "Pr", "guest": "Er", "share": 0.5, "nitrogen": 0}, "what": "one cell of amorphous ErPrO₃", "formula": "Er19Pr19O57", "method": "Quenched from the melt with the learned potential PET-MAD, which also gave the vibrations, and relaxed with its cell in r²SCAN (our DFT code). The gap with vibrations is from one snapshot, so its difference from the gap at rest is noisy. A gap is at Γ. It passes over one filled level for every 20 anions, and up to as many empty ones that are spread over fewer than ten atoms. The optical permittivity is from r²SCAN in VASP.", "check_against_measurements": {"summary": "This method failed its check, against internal photoemission from one group on 12 channels and photoemission from seven groups on silicon. Between channels, a change in the insulator's conduction edge over the channel's valence edge was 0.68 eV off (root mean square), where 0.5 was allowed and predicting no change gives 0.70. A change of insulator was 0.69 eV off for electrons, against 0.64, and 0.87 for holes, against 0.92. Without silica, both were about twice as far off as predicting no change. Against internal photoemission, the conduction edges of insulators other than silica lay 0.5 eV too low on silicon, on average, and 0.5 eV too high on germanium. Barriers for holes were 0.7 eV too high on average, and Al₂O₃'s and HfO₂'s on silicon 0.9 to 2.3 eV too high. Nine of the alloy channels weren't compared, SiGe among them. The channel's gap, which the barrier for electrons subtracts, is unchecked, as are the density, the permittivity and the bonds.", "properties": {}}, "known_limit": "Where our DFT code holds a lanthanide's 4f shell in the core, it uses pslibrary's PAW files with an added f projector. That projector was set by agreement with VASP, so a repeat in VASP isn't wholly independent.", "caveats": ["The learned potential treated Er as Y. DFT has Er with its 4f shell in the core, so the edges leave out any 4f levels.", "The learned potential treated Pr as La. DFT has Pr with its 4f shell in the core, so the edges leave out any 4f levels.", "By our own rule, a cell is partly crystallised if its cations' strongest Bragg peak is over half a perfect crystal's. Glassy ones have 0.15 to 0.4 of it, and some lie between.", "The hybrid's gaps of these glasses can miss those of real films by about 2 eV either way. Silica's is 9.9 eV against a measured 8.9 (Afanas'ev and Stesmans, 2000)."], "quench_ps": 14.1, "partly_crystallised": false, "density_g_cm3": 7.389, "optical_permittivity_zz": 3.988, "gap_ev": {"r2scan": 3.562, "hse06": 4.524, "dielectric_dependent_pbe0": 5.261, "dielectric_dependent_pbe0_with_vibrations": 4.916}, "cations": {"Er": {"anions_around": 5.789, "median_bond_angstrom": 2.237}, "Pr": {"anions_around": 6.316, "median_bond_angstrom": 2.436}}, "largest_force_left_ev_angstrom": 0.065, "structure_from_learned_potential": {"lattice_angstrom": [[11.715, 0.0, 0.0], [0.0, 11.715, 0.0], [0.0, 0.0, 11.715]], "sites_fractional": [["Er", 0.2128, 0.631, 0.6749], ["O", 0.1698, 0.0758, 0.539], ["Er", 0.1762, 0.7145, 0.1959], ["Er", 0.9509, 0.4802, 0.6623], ["O", 0.537, 0.8303, 0.3507], ["Er", 0.6996, 0.5713, 0.4376], ["Er", 0.6721, 0.8127, 0.23], ["O", 0.3991, 0.0537, 0.3805], ["O", 0.4137, 0.2962, 0.3269], ["Pr", 0.6533, 0.8636, 0.9159], ["O", 0.8359, 0.3879, 0.7876], ["O", 0.2368, 0.8009, 0.3713], ["O", 0.2372, 0.5589, 0.2696], ["Pr", 0.8714, 0.2032, 0.8611], ["O", 0.4709, 0.5214, 0.2848], ["Er", 0.5635, 0.1071, 0.702], ["O", 0.979, 0.136, 0.7011], ["Er", 0.0721, 0.9693, 0.7115], ["O", 0.2652, 0.2825, 0.8544], ["O", 0.5217, 0.2802, 0.5817], ["O", 0.8235, 0.7157, 0.0023], ["Pr", 0.1313, 0.4725, 0.4212], ["O", 0.2536, 0.3272, 0.4994], ["Pr", 0.397, 0.6742, 0.3898], ["Er", 0.8479, 0.7747, 0.6644], ["Pr", 0.3208, 0.9411, 0.5358], ["O", 0.0291, 0.3041, 0.9644], ["Pr", 0.1615, 0.144, 0.0478], ["O", 0.5265, 0.9985, 0.8609], ["O", 0.71, 0.6269, 0.2529], ["O", 0.9374, 0.9151, 0.5662], ["Pr", 0.3578, 0.6997, 0.9461], ["O", 0.1868, 0.3054, 0.188], ["O", 0.3818, 0.0664, 0.6715], ["Er", 0.4321, 0.411, 0.4781], ["O", 0.6059, 0.4799, 0.7702], ["O", 0.1726, 0.8216, 0.6291], ["O", 0.5051, 0.3486, 0.0613], ["Pr", 0.896, 0.6317, 0.177], ["Pr", 0.0583, 0.7846, 0.4657], ["O", 0.8091, 0.9362, 0.2374], ["O", 0.1276, 0.4589, 0.7288], ["Er", 0.3477, 0.4221, 0.1823], ["O", 0.7385, 0.1728, 0.724], ["O", 0.6475, 0.0238, 0.5464], ["Er", 0.8566, 0.3263, 0.4098], ["O", 0.4488, 0.7839, 0.5846], ["O", 0.6727, 0.7935, 0.7097], ["Pr", 0.4366, 0.402, 0.8666], ["O", 0.504, 0.224, 0.842], ["O", 0.9252, 0.1375, 0.3965], ["O", 0.9394, 0.8729, 0.8042], ["Er", 0.6141, 0.8478, 0.5247], ["O", 0.7304, 0.1239, 0.9894], ["O", 0.7662, 0.7406, 0.4925], ["O", 0.8151, 0.4668, 0.0685], ["O", 0.6577, 0.3949, 0.3761], ["Er", 0.53, 0.6474, 0.7031], ["O", 0.3103, 0.8011, 0.1084], ["Pr", 0.7523, 0.5459, 0.8978], ["O", 0.1884, 0.0412, 0.2173], ["O", 0.5694, 0.8711, 0.0937], ["O", 0.0118, 0.349, 0.5351], ["O", 0.9012, 0.63, 0.7796], ["Pr", 0.6429, 0.4298, 0.1909], ["Pr", 0.1538, 0.2496, 0.6511], ["O", 0.7931, 0.2793, 0.2271], ["Er", 0.7727, 0.1042, 0.1658], ["Pr", 0.2498, 0.1815, 0.3586], ["O", 0.8012, 0.4673, 0.551], ["Er", 0.9944, 0.7312, 0.9099], ["O", 0.3221, 0.5135, 0.0109], ["Er", 0.546, 0.1625, 0.0169], ["Er", 0.8436, 0.0896, 0.5673], ["O", 0.3702, 0.5837, 0.7695], ["O", 0.9546, 0.4687, 0.3024], ["Er", 0.6894, 0.3493, 0.6514], ["O", 0.7417, 0.2308, 0.5074], ["O", 0.368, 0.0942, 0.0412], ["O", 0.1684, 0.6758, 0.857], ["O", 0.0143, 0.778, 0.2686], ["O", 0.5859, 0.1109, 0.2014], ["O", 0.1678, 0.0367, 0.8613], ["Pr", 0.4051, 0.9603, 0.1938], ["O", 0.555, 0.6902, 0.897], ["O", 0.0456, 0.6135, 0.5546], ["O", 0.0612, 0.6243, 0.0634], ["Pr", 0.9643, 0.3373, 0.1469], ["Pr", 0.0003, 0.9988, 0.2832], ["Er", 0.3436, 0.0974, 0.8473], ["O", 0.5425, 0.5672, 0.5289], ["Pr", 0.574, 0.1765, 0.397], ["O", 0.2944, 0.5584, 0.5144], ["O", 0.9683, 0.123, 0.1299], ["Pr", 0.1474, 0.459, 0.9216]]}, "structure_after_r2scan": {"lattice_angstrom": [[11.661, -0.084, -0.438], [-0.084, 11.262, -0.067], [-0.438, -0.067, 11.598]], "sites_fractional": [["Er", 0.2133, 0.6399, 0.6862], ["O", 0.1356, 0.0183, 0.4356], ["Er", 0.179, 0.7001, 0.2041], ["Er", 0.9507, 0.4799, 0.6637], ["O", 0.5249, 0.8326, 0.3541], ["Er", 0.6827, 0.5741, 0.4324], ["Er", 0.6522, 0.8192, 0.2325], ["O", 0.4017, 0.0616, 0.3911], ["O", 0.4164, 0.3169, 0.3545], ["Pr", 0.6645, 0.8694, 0.9166], ["O", 0.8415, 0.3808, 0.7864], ["O", 0.242, 0.7917, 0.3814], ["O", 0.2499, 0.5475, 0.2859], ["Pr", 0.88, 0.1885, 0.872], ["O", 0.4984, 0.5463, 0.2691], ["Er", 0.5701, 0.1101, 0.7074], ["O", 0.9839, 0.1361, 0.7056], ["Er", 0.0809, 0.9684, 0.7211], ["O", 0.2683, 0.2755, 0.8616], ["O", 0.524, 0.264, 0.5968], ["O", 0.8316, 0.743, 0.9802], ["Pr", 0.1244, 0.4763, 0.435], ["O", 0.2396, 0.3134, 0.5122], ["Pr", 0.3986, 0.6647, 0.4002], ["Er", 0.8511, 0.7617, 0.6562], ["Pr", 0.3112, 0.9387, 0.5311], ["O", 0.0364, 0.3135, 0.951], ["Pr", 0.1691, 0.1575, 0.0352], ["O", 0.4952, 0.9643, 0.8052], ["O", 0.7173, 0.6427, 0.2505], ["O", 0.9326, 0.9144, 0.5716], ["Pr", 0.3894, 0.7104, 0.9653], ["O", 0.1969, 0.3107, 0.1862], ["O", 0.2556, 0.0771, 0.6736], ["Er", 0.4102, 0.3976, 0.522], ["O", 0.5965, 0.4665, 0.7714], ["O", 0.176, 0.827, 0.634], ["O", 0.5081, 0.3413, 0.0741], ["Pr", 0.8849, 0.6742, 0.1633], ["Pr", 0.0539, 0.8018, 0.4648], ["O", 0.8129, 0.9035, 0.2019], ["O", 0.133, 0.4655, 0.7324], ["Er", 0.3636, 0.4291, 0.1963], ["O", 0.7407, 0.16, 0.7275], ["O", 0.6455, 0.033, 0.544], ["Er", 0.8576, 0.3169, 0.3873], ["O", 0.4469, 0.7824, 0.584], ["O", 0.6822, 0.7815, 0.7118], ["Pr", 0.4395, 0.3985, 0.8803], ["O", 0.5007, 0.2035, 0.8531], ["O", 0.8804, 0.1214, 0.3639], ["O", 0.9424, 0.8777, 0.7989], ["Er", 0.6082, 0.8517, 0.5308], ["O", 0.7177, 0.0861, 0.9876], ["O", 0.7503, 0.7536, 0.4828], ["O", 0.8138, 0.491, 0.0574], ["O", 0.6858, 0.3957, 0.3629], ["Er", 0.5266, 0.6439, 0.7066], ["O", 0.3084, 0.7859, 0.1251], ["Pr", 0.7609, 0.5608, 0.8802], ["O", 0.2016, 0.0406, 0.1987], ["O", 0.5472, 0.8505, 0.0769], ["O", 0.997, 0.3496, 0.5323], ["O", 0.9264, 0.6302, 0.7866], ["Pr", 0.6586, 0.448, 0.1752], ["Pr", 0.1491, 0.2589, 0.6757], ["O", 0.7952, 0.2868, 0.1942], ["Er", 0.7846, 0.0945, 0.171], ["Pr", 0.2485, 0.184, 0.3515], ["O", 0.7826, 0.5182, 0.5858], ["Er", 0.0092, 0.7477, 0.9121], ["O", 0.3389, 0.5171, 0.0228], ["Er", 0.5481, 0.1584, 0.0357], ["Er", 0.8392, 0.0891, 0.5673], ["O", 0.374, 0.5866, 0.783], ["O", 0.96, 0.4712, 0.3011], ["Er", 0.6967, 0.3584, 0.6553], ["O", 0.7551, 0.2483, 0.5158], ["O", 0.3795, 0.0848, 0.0383], ["O", 0.1811, 0.6899, 0.8696], ["O", 0.0293, 0.7891, 0.2592], ["O", 0.5997, 0.0897, 0.2144], ["O", 0.1695, 0.0125, 0.8868], ["Pr", 0.3943, 0.9565, 0.2022], ["O", 0.5791, 0.6768, 0.8982], ["O", 0.0394, 0.6209, 0.5583], ["O", 0.0572, 0.6128, 0.0652], ["Pr", 0.9655, 0.3619, 0.1309], ["Pr", 0.0184, 0.9994, 0.2636], ["Er", 0.3438, 0.0769, 0.8457], ["O", 0.5364, 0.5502, 0.5331], ["Pr", 0.578, 0.186, 0.399], ["O", 0.2938, 0.5554, 0.5383], ["O", 0.967, 0.1336, 0.1058], ["Pr", 0.1563, 0.4818, 0.9311]]}, "run_times": ["r²SCAN and HSE06 on the channel's crystal in our DFT code (8 atoms): 41 s on 16 vCPUs (AMD EPYC).", "melt, quench and vibrations of the glass with PET-MAD, 6 runs (95 atoms): 761 to 2,011 s each on 4 vCPUs (AMD EPYC, Intel Xeon).", "r²SCAN relaxation of the glass in our DFT code, 6 runs (95 atoms): 134 to 705 s each on 16 vCPUs (AMD EPYC, Intel Xeon).", "levels of the glass in our DFT code, once with HSE06 and twice with dielectric-dependent PBE0, 6 runs (95 atoms): 256 to 646 s each on 16 vCPUs (AMD EPYC, Intel Xeon).", "melt and quench of the insulator on the channel with PET-MAD, 10 runs (220 atoms): 600 to 1,286 s each on 16 vCPUs (AMD EPYC, Intel Xeon).", "r²SCAN relaxation of the stack in our DFT code, 10 runs (220 atoms): 329 to 765 s each on 16 vCPUs (AMD EPYC, Intel Xeon)."]}